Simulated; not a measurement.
{"material": "amorphous SiO₂", "defect": "interstitial Cu", "method": "These results are calculated by density functional theory, in the hybrid HSE06 unless a key names another functional. The film is modelled by 6 periodic cells, with no surface, which were chosen from 12 for a low energy, a wide gap and few dangling bonds. First the learned potential PET-MAD-S 1.6 quenched them from the melt at about 80 K/ps, with springs to keep hot anions from pairing. r²SCAN then aged each by keeping whichever of over 100 local disturbances lowered it, and r²SCAN+rVV10 relaxed it to zero stress. Plain r²SCAN then relaxed its atoms once more. Each site is a random hollow of a cell. The film only relaxes about the defect, and isn't melted or annealed with it, so an impurity that was there during growth may be bonded otherwise. The search can move the defect by a bond or more, and to another place at each charge. Our plane-wave PAW DFT code relaxed each charge at fixed volume and spin, first in r²SCAN (500 eV) from distorted starts and from the neighbouring charges' structures, and then in HSE06 (450 eV) from the best of those, at the k-point (¼, ¼, ¼), with Γ too for the band edges. Spin–orbit coupling and zero-point motion are left out. Charged cells have Kumagai and Oba's correction, and vertical levels that of Gake et al., both in our own code, with the film's dielectric constants from perturbation theory in r²SCAN, at Γ in one to three of its cells.", "known_error": "In our tests, mostly on vacancies, H and main-group guests in oxides and nitrides, a site's thermodynamic level in HSE06 moved by 0.05 eV in VASP at the same structures (root mean square), by 0.2 in a cell four times as large, and by 0.2 with 60% more starts, which moved a mean of six sites by 0.1. Most hardly moved, and a few by 1 eV or more. Those starts moved HSE06's vertical levels by 0.4 eV, and formation energies in both HSE06 and r²SCAN by 0.2, apart from two sites in Si₃N₄. Where we compared them, HSE06's gaps of such cells lay from about 1.5 eV under measured ones (SiO₂ and AlN) to about 1 over (Nb₂O₅), so whether a level near an edge is in a real film's gap isn't settled.", "check_against_measurements": "In HSE06, eleven vertical levels in amorphous oxides were 0.9 eV from measured absorption, photoemission and detrapping energies (root mean square), which misses our bar of 0.6, though an absorption also has the attraction that these leave out. The error in a change was 1.2 eV, against 2.1 for predicting none. HSE06's thermodynamic levels in two silicate glasses failed against redox potentials in melts: under 80% of pairs were in order, and changes were worse than predicting none. A melt compensates each charge and these cells don't, and the errors follow the defect's charge, by about 1 eV for each unit.", "warnings": ["Some of these results are doubtful; see the notes after them."], "definitions": "A level is the Fermi level at which two relaxed charges are equal in energy, whatever barrier lies between them. A vertical level keeps the atoms of its first charge, and has no attraction between electron and hole. Each method's edges are its own highest filled and lowest empty levels of the same cell with nothing added. They can be tail states, and they and the film's own traps can lie on the miscoordinated atoms that a fast quench leaves. U is the level at which a charge gains an electron less that at which it loses one. It is given only at sites where every carrier is on or beside the defect, and the spin on the Cu changes in both steps with no bond between anions made or broken, so its mean needn't be the difference of the mean levels. A carrier counts as spread if under about half of it lies in a sphere of 15 atoms' volume. So small a cell can't hold a shallow, hydrogen-like state. A state with no unpaired electron is spin-restricted. Each method has its own state of each charge, which is the lowest that it found, except that one with a spread carrier has to be 0.7 eV lower to count, and one with a carrier trapped elsewhere 0.5 eV. Charges that weren't tried can be lower, as the film itself can trap further carriers. A bond is any contact within 0.45 Å of the covalent radii's sum that no third atom bridges at over 80°. Formation energies have the Fermi level at the method's own valence edge, and exchange atoms with fcc Cu. They leave out what the glass itself gained, where undoing the defect shows a gain. If the Cu held all the change, its formal valence would be the charge. An atom's spin or share is that in its Voronoi cell.", "charges_tried": ["+2", "+1", "0", "−1"], "charges_left_out_as_too_large_for_the_cell": ["+3"], "site": "2 of 6", "place_angstrom": [1.68, 0.64, 2.44], "the_host_cells_atoms_by_number_of_bonds_in_r2scan": {"O": {"2": 72}, "Si": {"4": 36}}, "structure_before_relaxing_made_from_the_r2scan_host": {"lattice_angstrom": [[11.727, 0.015, -0.007], [0.015, 11.403, 0.171], [-0.007, 0.171, 11.573]], "positions_angstrom": {"O1": [3.82, 2.45, 1.67], "O2": [4.86, 1.62, 11.24], "O3": [5.85, 9.45, 1.54], "O4": [7.17, 10.68, 3.38], "O5": [0.85, 3.22, 7.81], "O6": [8.36, 8.76, 2.03], "O7": [6.43, 3.31, 5.99], "O8": [9.11, 4.17, 11.43], "O9": [11.18, 3.27, 10.03], "O10": [3.22, 9.47, 1.35], "O11": [8.32, 3.77, 4.19], "O12": [1.16, 5.36, 11.24], "O13": [7.91, 1.78, 7.53], "O14": [8.79, 6.46, 0.84], "O15": [11.63, 5.28, 2.88], "O16": [5.78, 6.83, 11.23], "O17": [3.09, 5.37, 9.44], "O18": [7.32, 2.04, 10.7], "O19": [3.64, 5.29, 0.4], "O20": [8.17, 5.28, 6.36], "O21": [9.35, 11.15, 6.89], "O22": [2.46, 0.52, 0.26], "O23": [4.16, 6.84, 4.23], "O24": [1.59, 3.27, 2.78], "O25": [9.71, 1.6, 11.51], "O26": [4.35, 0.02, 2.32], "O27": [10.11, 4.2, 7.78], "O28": [1.82, 3.36, 5.32], "O29": [9.74, 2.1, 5.67], "O30": [3.39, 2.97, 7.4], "O31": [10.5, 1.63, 8.13], "O32": [2.71, 7.66, 7.98], "O33": [7.91, 6.12, 9.99], "O34": [2.26, 5.29, 6.94], "O35": [10.15, 9.5, 11.03], "O36": [11.37, 3.28, 1.02], "O37": [10.45, 6.17, 10.46], "O38": [9.48, 6.71, 3.33], "O39": [6.07, 1.78, 3.05], "O40": [0.41, 8.67, 6.94], "O41": [2.91, 10.07, 10.35], "O42": [8.49, 11.21, 10.05], "O43": [2.39, 10.21, 7.74], "O44": [5.48, 5.63, 2.1], "O45": [10.49, 5.0, 5.21], "O46": [3.56, 0.79, 8.89], "O47": [9.61, 8.83, 5.98], "O48": [8.69, 1.38, 3.32], "O49": [3.83, 4.37, 3.79], "O50": [10.86, 8.05, 1.54], "O51": [5.88, 4.16, 11.47], "O52": [2.65, 8.63, 5.55], "O53": [0.72, 6.24, 8.84], "O54": [0.58, 7.9, 10.9], "O55": [0.8, 9.96, 0.5], "O56": [4.88, 9.89, 8.46], "O57": [7.2, 9.56, 7.13], "O58": [11.51, 7.32, 4.8], "O59": [6.25, 5.4, 4.52], "O60": [7.83, 11.16, 0.94], "O61": [7.63, 8.71, 10.56], "O62": [7.03, 0.81, 5.27], "O63": [10.34, 6.71, 7.13], "O64": [10.8, 2.86, 3.47], "O65": [5.33, 1.24, 7.14], "O66": [3.54, 1.84, 4.09], "O67": [5.32, 2.93, 9.14], "O68": [4.46, 9.29, 3.81], "O69": [5.12, 8.33, 6.26], "O70": [9.31, 9.15, 8.58], "O71": [6.15, 7.63, 8.66], "O72": [2.7, 3.19, 10.94], "Si73": [8.33, 0.85, 11.11], "Si74": [0.28, 6.41, 10.38], "Si75": [0.06, 3.68, 2.53], "Si76": [5.88, 2.74, 10.65], "Si77": [4.47, 9.85, 2.3], "Si78": [10.8, 6.07, 4.03], "Si79": [5.82, 8.86, 7.63], "Si80": [11.47, 8.79, 0.22], "Si81": [9.37, 1.3, 7.03], "Si82": [6.67, 1.8, 6.49], "Si83": [3.46, 10.57, 8.91], "Si84": [10.33, 3.1, 11.4], "Si85": [8.88, 9.63, 10.06], "Si86": [6.84, 7.34, 10.1], "Si87": [11.11, 3.1, 8.43], "Si88": [3.4, 1.83, 0.23], "Si89": [8.82, 9.66, 7.13], "Si90": [2.02, 8.8, 7.04], "Si91": [7.33, 9.98, 1.93], "Si92": [4.92, 5.55, 3.63], "Si93": [2.36, 10.31, 0.25], "Si94": [4.12, 8.26, 4.99], "Si95": [10.93, 7.91, 6.2], "Si96": [4.49, 1.52, 2.82], "Si97": [7.23, 0.81, 3.68], "Si98": [7.3, 4.45, 5.26], "Si99": [9.41, 2.56, 4.17], "Si100": [9.04, 5.75, 11.09], "Si101": [2.69, 3.24, 3.97], "Si102": [2.24, 6.15, 8.3], "Si103": [2.64, 4.81, 10.9], "Si104": [4.38, 2.0, 8.19], "Si105": [9.36, 7.51, 1.93], "Si106": [5.25, 5.38, 0.51], "Si107": [9.77, 5.28, 6.65], "Si108": [2.07, 3.68, 6.87], "Cu109": [1.68, 0.64, 2.44]}}, "gap_in_hse06_ev": 7.51, "gap_in_r2scan_ev": 6.36, "levels": [{"charges": "+2/+1", "above_valence_edge_in_hse06_ev": 0.56, "below_conduction_edge_in_hse06_ev": 6.96, "above_valence_edge_in_r2scan_ev": -0.29}, {"charges": "+1/0", "above_valence_edge_in_hse06_ev": 5.27, "below_conduction_edge_in_hse06_ev": 2.24, "above_valence_edge_in_r2scan_ev": 4.55}, {"charges": "0/−1", "above_valence_edge_in_hse06_ev": 6.19, "below_conduction_edge_in_hse06_ev": 1.32, "above_valence_edge_in_r2scan_ev": 4.86}], "vertical_levels": [{"from_charge": "+2", "to_charge": "+1", "above_valence_edge_in_hse06_ev": 2.52, "below_conduction_edge_in_hse06_ev": 5.0}, {"from_charge": "+1", "to_charge": "+2", "above_valence_edge_in_hse06_ev": -0.72, "below_conduction_edge_in_hse06_ev": 8.23, "notes_on_hse06": ["Here it lies within the valence band."]}, {"from_charge": "+1", "to_charge": "0", "above_valence_edge_in_hse06_ev": 6.96, "below_conduction_edge_in_hse06_ev": 0.56}, {"from_charge": "0", "to_charge": "+1", "above_valence_edge_in_hse06_ev": 2.72, "below_conduction_edge_in_hse06_ev": 4.79}, {"from_charge": "0", "to_charge": "−1", "above_valence_edge_in_hse06_ev": 7.1, "below_conduction_edge_in_hse06_ev": 0.41}, {"from_charge": "−1", "to_charge": "0", "above_valence_edge_in_hse06_ev": 3.97, "below_conduction_edge_in_hse06_ev": 3.55}], "u_by_charge_in_hse06_ev": {"+1": 4.72, "0": 0.92}, "states_in_hse06": [{"charge": "+2", "unpaired_electrons": 1, "carriers": "on or beside the defect", "lowest_of_the_charges_tried_at_fermi_levels": "below 0.56 eV", "formation_energy_in_r2scan_ev": -0.66, "correction_included_in_hse06_ev": 2.06, "bonds_of_the_added_Cu": "O at 1.84, O at 1.91, O at 2.04, O at 2.12 Å", "atoms_with_most_spin": [{"atom": "Cu109", "spin": 0.74}], "other_minima": [{"uncorrected_energy_over_this_in_hse06_ev": 0.47, "unpaired_electrons": 1}], "unpaired_electrons_tried_in_either_method": [1], "starts": {"HSE06": 2, "r²SCAN": 16}, "largest_force_ev_per_angstrom": 0.028, "relaxed_positions_of_atoms_that_moved_over_0.15_angstrom": {"O1": [3.65, 2.33, 1.79], "O2": [4.88, 1.68, 11.4], "O3": [5.87, 9.79, 1.43], "O5": [1.02, 3.26, 7.92], "O7": [6.42, 3.3, 6.24], "O9": [11.11, 3.19, 9.9], "O11": [8.13, 3.71, 4.3], "O13": [8.16, 1.81, 7.52], "O14": [8.86, 6.55, 0.75], "O15": [11.48, 5.19, 2.77], "O21": [9.38, 11.11, 6.73], "O23": [4.01, 6.74, 4.38], "O24": [1.37, 3.11, 2.95], "O26": [4.1, -0.1, 2.6], "O27": [10.2, 4.06, 7.6], "O29": [9.93, 2.07, 5.57], "O30": [3.52, 2.89, 7.33], "O31": [10.75, 1.53, 7.96], "O34": [2.44, 5.29, 7.0], "O36": [11.49, 3.22, 0.88], "O37": [10.47, 6.13, 10.31], "O39": [5.9, 1.64, 3.16], "O40": [0.48, 8.62, 6.81], "O45": [10.35, 4.89, 5.05], "O48": [8.53, 1.35, 3.5], "O49": [3.68, 4.34, 3.71], "O51": [5.89, 4.21, 11.61], "O52": [2.76, 8.81, 5.48], "O59": [6.08, 5.29, 4.63], "O60": [8.08, 11.38, 1.17], "O62": [6.95, 0.81, 5.44], "O63": [10.45, 6.59, 7.03], "O64": [10.39, 2.75, 3.01], "O65": [5.55, 1.2, 7.51], "O66": [3.41, 1.84, 4.23], "O67": [5.22, 3.02, 9.29], "O68": [4.67, 9.0, 3.63], "Si76": [5.83, 2.82, 10.77], "Si81": [9.55, 1.24, 6.93], "Si82": [6.76, 1.8, 6.7], "Si84": [10.39, 3.2, 11.29], "Si87": [11.22, 3.03, 8.31], "Si96": [4.29, 1.42, 2.95], "Si97": [7.03, 0.74, 3.87], "Si98": [7.18, 4.46, 5.41], "Si99": [9.31, 2.65, 4.24], "Cu109": [-2.35, 1.26, 1.88]}}, {"charge": "+1", "unpaired_electrons": 0, "carriers": "on or beside the defect", "lowest_of_the_charges_tried_at_fermi_levels": "above 0.56 eV and below 5.27 eV", "formation_energy_in_r2scan_ev": -0.94, "correction_included_in_hse06_ev": 0.59, "bonds_of_the_added_Cu": "O at 1.97, O at 1.99 Å", "other_minima": [{"uncorrected_energy_over_this_in_hse06_ev": 0.34, "unpaired_electrons": 0}], "unpaired_electrons_tried_in_either_method": [0, 2], "starts": {"HSE06": 2, "r²SCAN": 21}, "largest_force_ev_per_angstrom": 0.037, "relaxed_positions_of_atoms_that_moved_over_0.15_angstrom": {"O10": [3.25, 9.36, 1.25], "O19": [3.62, 5.54, 0.34], "O26": [4.18, -0.05, 2.35], "O68": [4.48, 9.16, 3.74], "Cu109": [3.23, -3.95, 0.56]}}, {"charge": "0", "unpaired_electrons": 1, "carriers": "on or beside the defect", "lowest_of_the_charges_tried_at_fermi_levels": "above 5.27 eV and below 6.19 eV", "formation_energy_in_r2scan_ev": 3.61, "bonds_of_the_added_Cu": "none", "atoms_with_most_spin": [{"atom": "Cu109", "spin": 0.81}], "other_minima": [{"uncorrected_energy_over_this_in_hse06_ev": 0.24, "unpaired_electrons": 1}], "unpaired_electrons_tried_in_either_method": [1], "starts": {"HSE06": 2, "r²SCAN": 29}, "largest_force_ev_per_angstrom": 0.006, "relaxed_positions_of_atoms_that_moved_over_0.15_angstrom": {"Cu109": [0.38, -0.49, 3.73]}}, {"charge": "−1", "unpaired_electrons": 0, "carriers": "on or beside the defect", "lowest_of_the_charges_tried_at_fermi_levels": "above 6.19 eV", "formation_energy_in_r2scan_ev": 8.46, "correction_included_in_hse06_ev": 0.24, "bonds_of_the_added_Cu": "Si at 2.28 Å", "other_minima": [{"uncorrected_energy_over_this_in_hse06_ev": 0.39, "unpaired_electrons": 0}], "unpaired_electrons_tried_in_either_method": [0], "starts": {"HSE06": 3, "r²SCAN": 24}, "largest_force_ev_per_angstrom": 0.043, "relaxed_positions_of_atoms_that_moved_over_0.15_angstrom": {"O1": [3.56, 2.12, 1.72], "O4": [7.32, 10.57, 3.46], "O6": [8.25, 8.67, 1.97], "O9": [11.12, 3.12, 9.94], "O10": [3.55, 9.84, 0.68], "O13": [8.06, 1.79, 7.45], "O17": [3.15, 5.57, 9.48], "O22": [2.21, 0.67, -0.11], "O23": [4.15, 6.71, 4.37], "O26": [3.73, -0.36, 2.63], "O27": [10.22, 4.14, 7.67], "O29": [9.76, 1.95, 5.45], "O30": [3.52, 3.06, 7.33], "O31": [10.68, 1.58, 7.88], "O32": [2.67, 7.79, 7.92], "O39": [5.75, 1.34, 2.99], "O40": [0.43, 8.73, 6.78], "O41": [2.47, 10.18, 9.96], "O43": [2.44, 10.34, 7.39], "O48": [8.43, 1.49, 3.15], "O52": [2.7, 8.6, 5.41], "O64": [10.65, 2.86, 3.27], "O66": [3.36, 1.77, 4.16], "O68": [4.86, 9.19, 3.89], "O69": [5.1, 8.22, 6.37], "O72": [2.76, 3.33, 10.95], "Si77": [4.2, 9.5, 2.27], "Si81": [9.47, 1.24, 6.87], "Si83": [3.36, 10.65, 8.7], "Si90": [2.05, 8.87, 6.85], "Si93": [2.29, 10.44, -0.05], "Si96": [4.14, 1.13, 2.88], "Si97": [7.09, 0.71, 3.64], "Si99": [9.3, 2.53, 4.02], "Cu109": [2.71, -3.65, 2.09]}}], "notes_on_the_results": {"warnings": ["HSE06 often shares a hole between two O in silica, as at five of our six sites of Al there, where spin resonance finds it on one."]}}